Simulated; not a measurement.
{"formula": "MgZn4Ge", "space_group": "F-43m", "property": "plasma frequency and Fermi velocity", "method": {"name": "r²SCAN", "program": "The DFT code and BoltzTraP2 26.3.1", "known_error": "In our tests on 28 metals, its plasma frequencies missed the measured ones by 13% in the median and were mostly too high, most of all in the magnets Fe and FeSn, at 1.7 and 2.6 times the measured."}, "notes": ["BoltzTraP2 interpolated the bands from 455 irreducible k-points. The sums over the Fermi surface are at 300 K, without spin–orbit coupling. The plasma frequency is Drude's, unscreened. All electrons are taken to have one mean free path λ, which isn't calculated. Correlations that make electrons heavier are left out."], "structure": {"cell": {"a": 7.313}, "sites": [["Mg", "4a", 0, 0, 0], ["Zn", "16e", 0.6254, 0.6254, 0.6254], ["Ge", "4c", 0.25, 0.25, 0.25]], "relaxed_in": "r²SCAN", "starting_structure": "a calculated one from the Alexandria database"}, "values": {"plasma_frequency_eV": 7.78, "rms_fermi_velocity_1e5_m_per_s": 10.2, "resistivity_times_mean_free_path_1e-16_ohm_m2": 9.0}, "ground_state": {"method": "r²SCAN", "program": "dft", "energy_above_hull_meV_per_atom": 161, "magnetic_order": "none"}, "notes_on_the_results": {"notes": ["On their own k-mesh, these sums have 0.36 states per eV and atom at the Fermi level."]}, "run_times": {"this_property": ["r²SCAN single point with band energies, 6 runs (6 atoms, 432 k-points): from 11 s (bands at 35 k-points) to 65 s (bands at 320 k-points) on 4 vCPUs (Intel Xeon), summing to 3.3 min.", "r²SCAN single point with band energies (6 atoms, 432 k-points, bands at 455 k-points): 11 s on 16 vCPUs (AMD EPYC).", "BoltzTraP2, band interpolation and Boltzmann transport, 4 runs (6 atoms, 5 bands): from 9 s (35 irreducible k-points) to 12 s (455 irreducible k-points) on 4 vCPUs (AMD EPYC), summing to 39 s.", "Together these used 19 vCPU-minutes."]}}